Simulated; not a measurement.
{"formula": "BiAlRhO6", "space_group": "P-31c", "property": "lattice thermal conductivity", "of": {"temperature_K": 300}, "method": {"name": "the phonons' Boltzmann equation with three-phonon, four-phonon and isotope scattering but none by electrons or spins, and wave-like tunnelling between branches, on forces from r²SCAN", "program": "The DFT code, phono3py 4.13 and FourPhonon 1.3, with our own scripts for the force constants", "known_error": "In our test on six metals, against the lattice's part in published calculations that have the electrons' scattering, three came within 15% and three were about 2 to 4 times too high, and four carbides and nitrides that we checked for their high values were 4 to 9 times too high."}, "notes": ["The conductivity is a mean over directions, for the perfect lattice as it is at 0 K, whether or not that survives to this temperature.", "The force constants were fitted to the forces in 76 randomly displaced supercells, without the long-range forces of Born charges, which need a gap.", "The forces are those of the ferromagnetic state that was calculated, at 0 K. Heat that the spins carry is left out, and so is their scattering of phonons. That scattering would lower the lattice's part, above all where the spins are disordered.", "In r²SCAN the crystal has no gap, or one of under 0.1 eV. Heat that electrons carry, which is most of a good metal's, is left out, and so is their scattering of phonons. In our test, InAs, InSb and black phosphorus, whose calculated gaps are under 0.1 eV, came within 13% of their measured conductivities. Cu, TiC and θ-TaN came within 15% of the lattice's part in published calculations that have that scattering, but W was 4 times as high. Al was about 2 to 3.5 times as high as published even without it. TiN, HfN, TaC and NbC, which were checked for their high values, were 4 to 9 times as high as published lattice parts.", "The strongest bonds set the cubic forces' share, which says little of a loosely held atom.", "The carriers' medians are weighted by the heat that each mode carries, and that of the free path needn't be the product of the other two. These medians follow whichever modes still carry the heat, so more scattering can raise them.", "Branches are counted from the lowest at each wavevector.", "The phonons' mesh has 405 wavevectors, and a listed mode's share of the heat is that of all its equivalent wavevectors together. The modes nearest Γ also stand for the longer waves that the mesh misses, so their shares, and those of the lowest frequencies, depend on the mesh.", "Tunnelling between branches is in the conductivity, and is left out of the shares of the heat and of the medians.", "The crystal is taken as perfectly ordered, and any mixing of its elements on one kind of site, as in a solid solution, would usually lower the conductivity, and greatly if their masses differ widely.", "The heat capacity and the diffusivity too are the vibrations' alone.", "The supercells' electrons are smeared by 0.2 eV, which weakens any anomaly that comes from the Fermi surface.", "Wavevectors q are in the reciprocal axes of the conventional cell.", "The vibrations are calculated without spin–orbit coupling, which can shift them with such heavy atoms.", "The remaining notes are on the crystal's structure and ground state.", "Without a U, r²SCAN can turn an insulating oxide or halide with moments into a metal.", "The magnetic orders were compared without spin–orbit coupling, which is strong on Rh, and can change which is lowest.", "r²SCAN can give a metal moments that are too large, or that the real one lacks, and can choose the wrong order."], "caution": "The crystal's structure or ground state is in some doubt; see the notes after the results.", "values": {"conductivity_W_per_m_K": 12, "conductivity_by_axis_W_per_m_K": {"a": 13, "b": 13, "c": 11}, "isotopically_pure_conductivity_W_per_m_K": 12, "conductivity_in_100_nm_grains_W_per_m_K": 6.7, "conductivity_by_axis_within_one_100_nm_grain_W_per_m_K": {"a": 6.7, "b": 6.7, "c": 6.8}, "frequency_below_which_heat_is_carried_in_100_nm_grains_cm-1": {"50%": 88, "90%": 232}, "percent_of_heat_by_the_lowest_three_branches_in_100_nm_grains": 60, "lattice_thermal_diffusivity_mm2_per_s": 4.4, "isochoric_heat_capacity_MJ_per_m3_K": 2.8, "heat_carriers": {"median_free_path_nm": 76, "median_speed_km_per_s": 3.2, "median_lifetime_ps": 22, "percent_of_heat_capacity_that_carries_half_the_heat": 0.82}, "frequency_below_which_heat_is_carried_cm-1": {"50%": 69, "90%": 162}, "percent_of_heat_by_frequency_cm-1": {"0 to 50": 23, "50 to 75": 35, "75 to 100": 21, "100 to 125": 9, "125 to 150": 1, "150 to 175": 2, "175 to 200": 2, "200 to 225": 2, "225 to 250": 1, "over 250": 5}, "percent_of_heat_by_branch": {"1": 27, "2": 21, "3": 26, "4": 8, "5": 4, "6": 2, "7 to 54": 12}, "modes_that_carry_the_most_heat": [{"branch": 3, "at": "q = (1/9, 0, 0)", "equivalent_wavevectors": 6, "frequency_cm-1": 54, "speed_km_per_s": 6.0, "lifetime_ps": 48, "percent_of_heat": 8.4}, {"branch": 1, "at": "q = (1/9, 0, 1/5)", "equivalent_wavevectors": 12, "frequency_cm-1": 35, "speed_km_per_s": 3.1, "lifetime_ps": 87, "percent_of_heat": 6.7}, {"branch": 3, "at": "q = (1/9, 0, 1/5)", "equivalent_wavevectors": 12, "frequency_cm-1": 70, "speed_km_per_s": 5.8, "lifetime_ps": 22, "percent_of_heat": 6.2}, {"branch": 1, "at": "q = (1/9, 0, 0)", "equivalent_wavevectors": 6, "frequency_cm-1": 31, "speed_km_per_s": 3.5, "lifetime_ps": 77, "percent_of_heat": 4.6}, {"branch": 2, "at": "q = (1/9, 0, 1/5)", "equivalent_wavevectors": 12, "frequency_cm-1": 42, "speed_km_per_s": 3.6, "lifetime_ps": 38, "percent_of_heat": 4.1}, {"branch": 2, "at": "q = (1/9, 0, 0)", "equivalent_wavevectors": 6, "frequency_cm-1": 34, "speed_km_per_s": 3.9, "lifetime_ps": 40, "percent_of_heat": 3.0}, {"branch": 3, "at": "q = (0, 0, 1/5)", "equivalent_wavevectors": 2, "frequency_cm-1": 38, "speed_km_per_s": 5.1, "lifetime_ps": 60, "percent_of_heat": 2.3}, {"branch": 1, "at": "q = (1/9, 0, 2/5)", "equivalent_wavevectors": 12, "frequency_cm-1": 52, "speed_km_per_s": 2.9, "lifetime_ps": 37, "percent_of_heat": 2.0}], "heat_capacity_weighted_anharmonic_linewidth_percent_of_frequency": 1.1, "cubic_forces_at_classical_thermal_displacements_percent_of_harmonic": 14, "four_phonon_percent_of_heat_carrying_phonons_scattering": 3, "tunnelling_percent_of_conductivity": 2}, "structure": {"cell": {"a": 5.016, "c": 9.085}, "sites": [["Bi", "2b", 0, 0, 0], ["Al", "2c", "1/3", "2/3", 0.25], ["Rh", "2d", "2/3", "1/3", 0.25], ["O", "12i", 0.0102, 0.3634, 0.1346]], "relaxed_in": "r²SCAN", "starting_structure": "a calculated one from the Alexandria database"}, "ground_state": {"method": "r²SCAN", "program": "dft", "energy_above_hull_meV_per_atom": 81, "magnetic_order": "ferromagnetic"}, "notes_on_the_results": {"notes": ["The conductivity would be 3% higher without four-phonon scattering, and 1% lower in the relaxation-time approximation.", "Our own correction for the longest sound waves, which phono3py's mesh samples poorly, gives 16% of the conductivity.", "The grains' walls are taken to scatter every phonon. The conductivity in grains includes 0.28 W/(m K) of tunnelling, which was calculated again with the walls' scattering added to the modes' widths. The values by axis within one grain include tunnelling.", "By the fitted force constants, the lowest optical mode at Γ is 118 cm⁻¹, moving the atoms mostly perpendicular to c, with 96% of its kinetic energy on Bi; and the lowest mode of the waves that double the cell, at A, is 70 cm⁻¹, moving the atoms mostly perpendicular to c, with 55% of its kinetic energy on Bi, 21% on Rh and 19% on O. A mode can be low because its atoms are heavy, so these shares needn't show which atom is held most loosely.", "A separate calculation of its harmonic spectrum, by frozen waves, found no imaginary mode at its own wavevectors.", "The remaining notes are on the crystal's structure and ground state.", "The Rh ions lie on a symmetry axis and, by a rough count from the net moment, may have their d level partly filled. Uniform strains that split it led to no clearly lower state, but no run started from a Jahn–Teller distortion that alternates from ion to ion. So r²SCAN could have missed a gap that needs such a distortion, or an order of the orbitals or charges."]}, "run_times": {"this_property": ["Drawing of randomly displaced supercells: 3 s on 4 vCPUs (Intel Xeon).", "r²SCAN single point, 82 runs (spin-polarised): from 27 s (54 atoms, 3×3×3 k-mesh) to 5.7 min (90 atoms, 30 k-points) on 16 vCPUs, summing to 2.1 h.", "phono3py and FourPhonon, phonon Boltzmann transport with three-phonon scattering and randomly sampled four-phonon processes, after a fit of force constants to given forces (18 atoms, 405 three-phonon q-points): 3.4 min on 16 vCPUs (Intel Xeon).", "Together these used 34 vCPU-hours."]}}